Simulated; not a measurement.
{"formula": "Ca3Co2Cu2P4", "space_group": "P-3m1", "property": "magnetocrystalline anisotropy and orbital moments", "method": {"name": "r²SCAN with spin–orbit coupling, in the projected form, by second variation, summed by tetrahedra", "program": "dft", "known_error": "On 20 ferromagnetic metals in our tests, given their measured structures and orders, it had the measured easy direction for 16 and the anisotropy constant within a factor of two for 10, but another order can reverse its sign. r²SCAN has no unique form for spins that can tilt. On 60 random magnets with small cells, in the DFT code but with smearing, older PAW data and coarser k-meshes, the spin–orbit part in its multicollinear form, which we trust less, differed from the projected form's by a median of 21%, and had the other sign for 6. In the projected form, second variation came within 10% of self-consistent runs for 56 of the 58 of those that had both."}, "notes": ["The anisotropy is for 0 K, and includes the dipolar energy. We haven't tested the orbital moments against measurements.", "The remaining notes are on the crystal's structure and ground state.", "r²SCAN puts the magnetic metals Cr, Fe and Co too low in energy beside many of their compounds, so one that has been made can seem unstable, most of all where that element is among its competing phases.", "r²SCAN can give a metal moments that are too large, or that the real one lacks, and can choose the wrong order."], "caution": "The crystal's structure or ground state is in some doubt; see the notes after the results.", "structure": {"cell": {"a": 3.876, "c": 14.634}, "sites": [["Ca", "1a", 0, 0, 0], ["Ca", "2c", 0, 0, 0.2815], ["Co", "2d", "1/3", "2/3", 0.4436], ["Cu", "2d", "1/3", "2/3", 0.8586], ["P", "2d", "1/3", "2/3", 0.1384], ["P", "2d", "1/3", "2/3", 0.5915]], "relaxed_in": "r²SCAN", "starting_structure": "a calculated one from the Open Quantum Materials Database"}, "values": {"anisotropy_constant_MJ_per_m3": 0.025, "anisotropy_energy_meV_per_magnetic_atom": 0.015, "easy_axis": "a", "hard_axis": "[0.50 1 0.05]", "direction_is_clear_of_the_k_point_error": false, "orbital_moments_μB": {"spins along a": {"Co": 0.044}, "spins along [−0.45 −0.89 1]": {"Co": 0.07}}}, "ground_state": {"method": "r²SCAN", "program": "dft", "energy_above_hull_meV_per_atom": 78, "magnetic_order": "antiferromagnetic"}, "notes_on_the_results": {"notes": ["In the calculated order, spins are opposed in 1/3 of the Co–Co pairs at 2.78 Å and in 2/3 at 3.88 Å. The real crystal's pattern can be another.", "Spin–orbit coupling is added to the collinear state by second variation. In r²SCAN the spin moments within atomic spheres are Co ±1.01 μB.", "The easiest direction comes out as a. Spins along [−0.45 −0.89 1] cost 0.0149 meV per magnetic atom more, and along [0.50 1 0.05], the hardest, 0.1764. The barrier between the first two is K = 0.025 MJ/m³, to within about 0.042 from the k-points and how they are summed. K is too near its error, so which direction is easier isn't settled. The order has less symmetry than the crystal, and this is for the domain whose spins are reversed by the shortest step along [110] and kept by that along a.", "In meV per magnetic atom, the energy along [−0.45 −0.89 1] less that along a is made of −0.0366 from spin–orbit coupling in second variation with smearing, +0.0496 from removing the smearing and +0.0019 from the dipolar fields between the atoms (without a sample's shape). Half the change in each element's spin–orbit energy is Ca −0.0015, Co −0.0301, Cu +0.0008, P −0.0019. That splits what two elements cause together equally between them, and would add up to the first part if second order were exact. The shares leave out what removing the smearing adds, so they are at best a rough guide to which element causes the anisotropy.", "Orbital moments are means over a site's atoms, projected on orthogonalised (Löwdin) atomic orbitals, in second variation, and positive where parallel to the atom's spin.", "The dipolar part is summed over the spin density of the run without spin–orbit coupling. It leaves out each atom's field on itself, taking an atom to be all the points that lie nearest to it. With touching spheres as the atoms, it would be +0.0025 meV per magnetic atom, in place of +0.0019.", "In its projected form, r²SCAN sees the spin density only along the direction that is being tested, so a tilt of the spins away from that direction has no exchange field.", "The finest k-mesh has 960 points. The directions' energies are summed on it by tetrahedra, which have no smearing but converge more slowly with the k-mesh. The density, the spin and orbital moments and the elements' shares have a Gaussian smearing of 0.1 eV. The PAW data and the cutoff, of 561 eV, are the defaults of the DFT code.", "The remaining notes are on the crystal's structure and ground state.", "In its magnetic order, a distortion strains the crystal by up to 0.2% and shifts atoms by up to 0.04 Å, which is averaged out in the structure that is given."]}, "run_times": {"this_property": ["r²SCAN single point (22 atoms, 120 k-points, spin-polarised): 1.9 min on 8 vCPUs (Intel Xeon).", "NumPy and SciPy, dipolar sum over the spin density: 24 s on 8 vCPUs (Intel Xeon).", "r²SCAN single point with force-theorem magnetic anisotropy, continued from the converged state (22 atoms, 120 k-points, 960-point k-mesh for the non-self-consistent bands, spin-polarised): 23 min on 8 vCPUs (Intel Xeon).", "Together these used 3.4 vCPU-hours."]}}